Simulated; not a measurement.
{"formula": "Y2ScIn3", "space_group": "P4/mmm", "property": "electric field gradients and quadrupole couplings", "method": {"name": "r²SCAN", "program": "dft", "known_error": "In our tests on 74 crystals, 83 quadrupole couplings of various elements lay typically 10% from the measured ones, and within 25% four times in five, though small ones can be far off."}, "notes": ["The gradients are for atoms at rest. Vzz is the tensor's principal value of largest size. A coupling is the size of eQVzz/h, for the isotope's tabulated quadrupole moment Q (Stone, IAEA, INDC(NDS)-0833, 2021). A site's number counts its element's sites in the structure's order.", "Spin–orbit coupling is left out, which can move the gradients at and beside In. In our tests it moved some heavy elements' by next to nothing, and Bi's in Bi₂Se₃ by over half."], "caution": "Some of these results are doubtful; see the notes after them.", "values": {"sites": {"Y": {"Vzz_1e21_V_per_m2": -0.45, "asymmetry": 0.0}, "Sc": {"Vzz_1e21_V_per_m2": 0.21, "asymmetry": 0.0, "isotope": "45Sc", "quadrupole_coupling_size_MHz": 1.14, "highest_NQR_line_MHz": 0.243}, "In1": {"Vzz_1e21_V_per_m2": -2.54, "asymmetry": 0.0, "Vzz_axis": "along c", "isotope": "115In", "quadrupole_coupling_size_MHz": 47.5, "highest_NQR_line_MHz": 7.92}, "In2": {"Vzz_1e21_V_per_m2": 0.29, "asymmetry": 0.0, "Vzz_axis": "along c (towards a neighbouring In)", "isotope": "115In", "quadrupole_coupling_size_MHz": 5.39, "highest_NQR_line_MHz": 0.898}}}, "structure": {"cell": {"a": 3.678, "c": 11.118}, "sites": [["Y", "2g", 0, 0, 0.3252], ["Sc", "1a", 0, 0, 0], ["In", "1d", 0.5, 0.5, 0.5], ["In", "2h", 0.5, 0.5, 0.1495]], "relaxed_in": "r²SCAN", "starting_structure": "a calculated one from the Alexandria database"}, "ground_state": {"method": "r²SCAN", "program": "dft", "energy_above_hull_meV_per_atom": 31, "magnetic_order": "none"}, "notes_on_the_results": {"notes": ["At In2, a coarser mesh of k-points changes the gradient by 20%.", "By Löwdin's projections, In1's p orbital along the axis of Vzz holds 0.81 electrons, and the two across it 0.77 each on average; In2's p orbital along the axis of Vzz holds 0.80 electrons, and the two across it 0.81 each on average. These counts move charge from anions to cations, so they compare only between sites with like neighbours, and to about 0.03 electron. In our tests an imbalance of under 0.2 electron followed the gradient poorly.", "At Y and Sc, a coarser mesh of k-points may change the gradient by up to a quarter, or by 0.04 × 10²¹ V/m² where it is small.", "The remaining notes are on the crystal's structure and ground state.", "Started from a learned potential's guess instead, DFT relaxes the crystal into another form, with space group P4/mmm and 24.95 Å³ per atom, which is 10 meV per atom lower, and which the energy above the hull doesn't count."]}, "run_times": {"this_property": ["r²SCAN single point with electric field gradients (6 atoms, 2,560 k-points): 9 s on 16 vCPUs (AMD EPYC).", "r²SCAN single point with electric field gradients (6 atoms, 1,152 k-points): 21 s on 4 vCPUs (AMD EPYC).", "r²SCAN single point (6 atoms, 588 k-points): 13 s on 4 vCPUs (AMD EPYC).", "Together these used 4.7 vCPU-minutes."]}}